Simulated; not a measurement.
{"formula": "NiPtO2", "space_group": "R-3m", "property": "plasma frequency and Fermi velocity", "method": {"name": "r²SCAN+U (U = 2.4 eV on Ni)", "program": "The DFT code and BoltzTraP2 26.3.1", "known_error": "In our tests on 28 metals, its plasma frequencies missed the measured ones by 13% in the median and were mostly too high, most of all in the magnets Fe and FeSn, at 1.7 and 2.6 times the measured."}, "notes": ["BoltzTraP2 interpolated the bands from 1513 irreducible k-points. The sums over the Fermi surface are at 300 K, without spin–orbit coupling. The plasma frequency is Drude's, unscreened. All electrons are taken to have one mean free path λ, which isn't calculated. Correlations that make electrons heavier are left out.", "These figures depend on the U, and this method can leave a real Mott insulator metallic.", "These are the figures of the magnetic order that is given, and can change much with that order.", "The remaining notes are on the crystal's structure and ground state.", "r²SCAN+U can choose the wrong magnetic order, or give one to a crystal that really has none."], "caution": "The crystal's structure or ground state is in some doubt; see the notes after the results.", "values": {"plasma_frequency_eV": 5.84, "rms_fermi_velocity_1e5_m_per_s": 6.48, "resistivity_times_mean_free_path_1e-16_ohm_m2": 10.8, "lowest_plasma_frequency_eV": 4.55, "highest_plasma_frequency_eV": 6.38, "resistivity_times_mean_free_path_along_best_axis_1e-16_ohm_m2": 10.2, "resistivity_times_mean_free_path_along_worst_axis_1e-16_ohm_m2": 12.0, "spin_polarisation_of_current_percent": 31}, "structure": {"cell": {"a": 2.886, "c": 18.018}, "sites": [["Ni", "3a", 0, 0, 0], ["Pt", "3b", 0, 0, 0.5], ["O", "6c", 0, 0, 0.3918]], "relaxed_in": "r²SCAN+U (U = 2.4 eV on Ni)", "starting_structure": "a calculated one from the Materials Project"}, "ground_state": {"method": "r²SCAN+U", "program": "dft", "energy_above_hull_meV_per_atom": 2, "magnetic_order": "ferromagnetic"}, "notes_on_the_results": {"notes": ["The plasma frequency is 6.38 eV in the ab plane and 4.55 along c, with a root mean square of 5.84.", "The resistivity times λ is 10.2 × 10⁻¹⁶ Ω m² in the ab plane and 12.0 along c, with a harmonic mean of 10.8.", "The mean plasma frequency is 4.72 eV for the majority spin and 3.44 eV for the minority spin, which add in squares. In these sums the two spins have 0.30 and 0.04 states per eV and atom, with root-mean-square velocities of 5.55 and 11.6 × 10⁵ m/s. With one relaxation time, the current's spin polarisation is 31%, in favour of the majority spin.", "The remaining notes are on the crystal's structure and ground state.", "The crystal comes out as a metal with its U, which suits insulators: a U favours moments, and an order of charges or orbitals that would open a gap can be missed."]}, "run_times": {"this_property": ["r²SCAN+U single point with band energies, 6 runs (4 atoms, 5,776 k-points, spin-polarised): from 14 s (bands at 213 k-points) to 20 s (bands at 757 k-points) on 16 vCPUs (AMD EPYC), summing to 1.7 min.", "BoltzTraP2, band interpolation and Boltzmann transport, 3 runs (4 atoms, 6 bands): from 14 s (213 irreducible k-points) to 30 s (1,513 irreducible k-points) on 4 vCPUs (AMD EPYC), summing to 59 s.", "Together these used 31 vCPU-minutes."]}}